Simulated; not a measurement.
{"material": "Pd(001) on Mo₂B(101) (CuAl₂ structure)", "family": "metal films on borides", "design": {"metal": "Pd(001)", "substrate": "Mo2B(101)"}, "interface": "Pd(001) on Mo₂B(101) (CuAl₂ structure)", "metal_structure": "fcc", "model": "A clean film on a clean face, at 0 K. It is strained to a common cell with at least six of its atoms to a layer, and never to a smaller one or a multiple of that, even where the two lattices match, so it usually meets the face at many different sites. The work of adhesion is the work to part them, or twice the metal's surface energy if that is less. The contact angle follows from it by the Young–Dupré equation.", "method": "r²SCAN+rVV10 with PAW at 450 eV, in the DFT code. The learned potential PET-MAD searched for the face's reconstruction and the film's placing, and DFT relaxed the lowest that it found, with the ceramic's lower half held and the film's outer layers rigid. There is no dipole correction. Each material's crystal and surface energy, and an insulator's band edges, were calculated once beforehand, and aren't among this design's timed runs.", "check_against_measurements": {"summary": "The work of adhesion was compared with published wetting, mostly read at second hand (Samsonov 1973, Passerone 2006 and 2007, and others). Nearly all is of liquid drops, whose works were divided by 0.78, the median ratio of the liquids' measured tensions to the calculated surface energies. On 18 pairs, changes were 1.21 J/m² off, against 1.36 for predicting none. All 18 were calculated to wet fully, though 13 were measured at over 90°, perhaps on oxidised faces. Each value is then twice the metal's surface energy, whatever the substrate. With one disputed pair, Cu on TiB₂, the method is no better than predicting no change. The height is unchecked. Those pairs are all on TiB₂, ZrB₂ and HfB₂, so the other borides are unchecked, as are films of Sb, Bi and compounds.", "properties": {"work of adhesion": {"bar": "missed, with an error in a change of 1.21 J/m² where at most 0.45 was allowed, and 55% of signs right where 80% were needed", "least_change_taken_as_resolved": "1.3 J/m²"}}}, "work_of_adhesion_J_per_m2": 4.2, "work_to_part_J_per_m2": 4.82, "work_to_part_before_sides_relax_J_per_m2": 5.13, "work_to_part_by_PET_MAD_J_per_m2": 4.08, "given_back_as_sides_relax_J_per_m2": {"film": 0.15, "ceramic": 0.16}, "contact_angle_degrees": 0, "metal_surface_energy_J_per_m2": 2.1, "ceramic_surface_energy_mean_of_both_faces_J_per_m2": 3.54, "first_layer_above_highest_ceramic_atom_angstrom": 1.81, "first_layer_to_nearest_ceramic_atom": {"Pd–Mo": {"least_angstrom": 2.47, "mean_angstrom": 2.58, "film_atoms": 8, "film_atoms_near_the_least": 8, "near_means_within_angstrom": 0.35}, "Pd–B": {"least_angstrom": 2.17, "mean_angstrom": 2.86, "film_atoms": 8, "film_atoms_near_the_least": 3, "near_means_within_angstrom": 0.35}}, "in_the_top_angstrom_of_a_cell_of_the_bare_face": "2 Mo and 1 B", "area_angstrom2": 60.4, "film_principal_strains": [0.0048, -0.0075], "angle_as_laid_between_film_shortest_in_plane_bond_and_face_shortest_repeat_degrees": 37.2, "k_mesh": [5, 3, 1], "crystals": ["Mo₂B is indexed in I4/mcm, with a = 5.530 Å, c = 4.740 Å, as DFT relaxed it. It started from the Crystallography Open Database's entry 1511240, which PET-MAD relaxed first."], "structure_relaxed_by_PET_MAD": {"cell_angstrom": [[3.344, 4.404, 0.0], [-7.029, 8.809, 0.0], [0.0, 0.0, 28.134]], "elements": ["Mo", "Mo", "Mo", "B", "B", "B", "Mo", "Mo", "Mo", "Mo", "Mo", "Mo", "B", "B", "B", "Mo", "Mo", "Mo", "Mo", "Mo", "Mo", "B", "B", "B", "Mo", "Mo", "Mo", "Mo", "Mo", "Mo", "B", "B", "B", "Mo", "Mo", "Mo", "Mo", "Mo", "Mo", "B", "B", "B", "Mo", "Mo", "Mo", "Mo", "Mo", "Mo", "B", "B", "B", "Mo", "Mo", "Mo", "Pd", "Pd", "Pd", "Pd", "Pd", "Pd", "Pd", "Pd", "Pd", "Pd", "Pd", "Pd", "Pd", "Pd", "Pd", "Pd", "Pd", "Pd", "Pd", "Pd", "Pd", "Pd", "Pd", "Pd", "Pd", "Pd", "Pd", "Pd", "Pd", "Pd", "Pd", "Pd"], "positions_angstrom": [[0.323, 4.518, 5.5], [-0.905, 8.922, 5.5], [-5.477, 8.922, 5.5], [1.335, 2.44, 5.777], [0.107, 6.844, 5.777], [-4.465, 6.844, 5.777], [-3.307, 10.623, 5.97], [-0.85, 1.814, 5.97], [-2.078, 6.218, 5.97], [2.578, 3.872, 7.101], [-1.995, 3.872, 7.101], [-3.223, 8.277, 7.101], [0.343, 3.2, 7.365], [-0.885, 7.604, 7.365], [-5.458, 7.604, 7.365], [-5.604, 9.994, 7.744], [0.197, 5.589, 7.744], [-4.375, 5.589, 7.744], [-3.326, 10.659, 8.937], [-0.869, 1.85, 8.937], [-2.097, 6.254, 8.937], [-0.955, 4.197, 9.232], [-2.183, 8.601, 9.232], [-6.756, 8.601, 9.232], [1.331, 3.638, 9.521], [0.103, 8.042, 9.521], [-4.47, 8.042, 9.521], [-5.668, 10.103, 10.78], [0.143, 5.697, 10.754], [-4.435, 5.701, 10.757], [-3.34, 9.498, 10.96], [2.455, 5.094, 10.995], [-2.095, 5.087, 10.936], [-3.484, 11.858, 11.352], [-1.002, 3.055, 11.357], [-2.253, 7.453, 11.342], [1.249, 3.771, 12.569], [0.006, 8.191, 12.481], [-4.57, 8.175, 12.504], [-4.722, 10.564, 12.998], [1.095, 6.168, 12.919], [-3.494, 6.16, 12.949], [0.076, 1.078, 13.187], [-1.168, 5.463, 13.107], [-2.395, 9.888, 13.129], [-3.506, 11.933, 14.445], [-1.124, 3.115, 14.483], [-2.273, 7.519, 14.404], [1.293, 2.502, 14.516], [0.037, 6.913, 14.34], [-4.495, 6.875, 14.408], [-4.613, 9.197, 14.862], [0.968, 4.919, 14.844], [-3.492, 4.834, 14.836], [0.126, 7.216, 16.509], [1.844, 9.471, 16.534], [-0.465, 11.266, 16.568], [-2.619, 12.846, 16.882], [-4.702, 14.398, 16.826], [-2.119, 9.015, 16.645], [-0.869, 15.124, 16.846], [-3.086, 16.484, 16.713], [0.316, 5.38, 18.685], [1.991, 7.594, 18.675], [-0.125, 9.237, 18.584], [-2.268, 10.876, 18.741], [-4.526, 12.551, 18.803], [1.538, 11.434, 18.614], [-0.604, 13.084, 18.733], [-2.819, 14.751, 18.806], [0.108, 7.315, 20.688], [1.78, 9.517, 20.688], [-0.396, 11.169, 20.688], [-2.571, 12.82, 20.688], [-4.746, 14.472, 20.688], [-2.068, 8.966, 20.688], [-0.899, 15.022, 20.688], [-3.074, 16.674, 20.688], [0.359, 5.388, 22.634], [2.031, 7.59, 22.634], [-0.144, 9.242, 22.634], [-2.319, 10.893, 22.634], [-4.495, 12.545, 22.634], [1.528, 11.444, 22.634], [-0.647, 13.096, 22.634], [-2.823, 14.747, 22.634]]}, "structure_relaxed_by_DFT": {"cell_angstrom": [[3.344, 4.404, 0.0], [-7.029, 8.809, 0.0], [0.0, 0.0, 28.134]], "elements": ["Mo", "Mo", "Mo", "B", "B", "B", "Mo", "Mo", "Mo", "Mo", "Mo", "Mo", "B", "B", "B", "Mo", "Mo", "Mo", "Mo", "Mo", "Mo", "B", "B", "B", "Mo", "Mo", "Mo", "Mo", "Mo", "Mo", "B", "B", "B", "Mo", "Mo", "Mo", "Mo", "Mo", "Mo", "B", "B", "B", "Mo", "Mo", "Mo", "Mo", "Mo", "Mo", "B", "B", "B", "Mo", "Mo", "Mo", "Pd", "Pd", "Pd", "Pd", "Pd", "Pd", "Pd", "Pd", "Pd", "Pd", "Pd", "Pd", "Pd", "Pd", "Pd", "Pd", "Pd", "Pd", "Pd", "Pd", "Pd", "Pd", "Pd", "Pd", "Pd", "Pd", "Pd", "Pd", "Pd", "Pd", "Pd", "Pd"], "positions_angstrom": [[0.323, 4.518, 5.5], [-0.905, 8.922, 5.5], [-5.477, 8.922, 5.5], [1.335, 2.44, 5.777], [0.107, 6.844, 5.777], [-4.465, 6.844, 5.777], [-3.307, 10.623, 5.97], [-0.85, 1.814, 5.97], [-2.078, 6.218, 5.97], [2.578, 3.872, 7.101], [-1.995, 3.872, 7.101], [-3.223, 8.277, 7.101], [0.343, 3.2, 7.365], [-0.885, 7.604, 7.365], [-5.458, 7.604, 7.365], [-5.604, 9.994, 7.744], [0.197, 5.589, 7.744], [-4.375, 5.589, 7.744], [-3.326, 10.659, 8.937], [-0.869, 1.85, 8.937], [-2.097, 6.254, 8.937], [-0.955, 4.197, 9.232], [-2.183, 8.601, 9.232], [-6.756, 8.601, 9.232], [1.331, 3.638, 9.521], [0.103, 8.042, 9.521], [-4.47, 8.042, 9.521], [-5.665, 10.085, 10.785], [0.153, 5.68, 10.752], [-4.429, 5.683, 10.752], [-3.312, 9.487, 10.934], [2.479, 5.08, 10.976], [-2.071, 5.076, 10.916], [-3.479, 11.845, 11.344], [-1.001, 3.038, 11.342], [-2.244, 7.442, 11.331], [1.27, 3.735, 12.55], [0.03, 8.166, 12.457], [-4.541, 8.148, 12.472], [-4.703, 10.534, 12.968], [1.11, 6.144, 12.879], [-3.472, 6.133, 12.904], [0.093, 1.04, 13.169], [-1.15, 5.431, 13.087], [-2.375, 9.863, 13.104], [-3.486, 11.913, 14.428], [-1.105, 3.084, 14.458], [-2.252, 7.481, 14.388], [1.295, 2.477, 14.519], [0.055, 6.905, 14.315], [-4.481, 6.862, 14.385], [-4.569, 9.177, 14.827], [1.002, 4.912, 14.809], [-3.468, 4.837, 14.804], [0.108, 7.233, 16.463], [1.85, 9.481, 16.473], [-0.504, 11.276, 16.501], [-2.648, 12.877, 16.819], [-4.74, 14.414, 16.8], [-2.132, 9.011, 16.591], [-0.88, 15.117, 16.79], [-3.082, 16.479, 16.651], [0.296, 5.386, 18.633], [1.977, 7.613, 18.608], [-0.141, 9.248, 18.527], [-2.29, 10.879, 18.672], [-4.552, 12.555, 18.738], [1.529, 11.433, 18.546], [-0.618, 13.075, 18.662], [-2.834, 14.756, 18.749], [0.096, 7.315, 20.607], [1.768, 9.518, 20.607], [-0.407, 11.169, 20.607], [-2.582, 12.821, 20.607], [-4.757, 14.472, 20.607], [-2.079, 8.967, 20.607], [-0.91, 15.023, 20.607], [-3.085, 16.675, 20.607], [0.348, 5.388, 22.553], [2.02, 7.591, 22.553], [-0.155, 9.242, 22.553], [-2.33, 10.894, 22.553], [-4.506, 12.546, 22.553], [1.517, 11.444, 22.553], [-0.658, 13.096, 22.553], [-2.834, 14.748, 22.553]]}, "work_of_adhesion_is_capped": "The calculated work to part is larger than the metal's own work of cohesion, so the work of adhesion is the latter. The work to part is the interface's, and a margin of under about 0.1 J/m² doesn't settle which would break first.", "run_times": ["search of a film's placings with PET-MAD (86 atoms): 87 s on 16 vCPUs (AMD EPYC).", "r²SCAN+rVV10 relaxation of a slab, 5 runs (32 to 86 atoms): 40 to 493 s each on 16 vCPUs (AMD EPYC, Intel Xeon)."]}